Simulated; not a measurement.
{"material": "amorphous SiO₂/largely crystalline HfO₂ with an oxide layer of 50% Ag and 50% Ge", "family": "dipole layers between amorphous silica and largely crystalline hafnia", "design": {"dopant": "Ag", "codopant": "Ge", "share": 50}, "added_cations_1e14_per_cm2": {"Ag": 3.63, "Ge": 3.63}, "method": "Learned potentials made this structure. NEP89 quenched the two films, and PET-MAD relaxed them, and then, with every mass set to 25 u, melted the middle of the stack at 5000 K, held it at 3200 K for 4.5 ps, cooled it to 1400 K in 9 ps and then to 100 K, and relaxed it. r²SCAN at 500 eV (PAW, Γ point, dipole correction) then relaxed it for up to 12 steps, towards 0.12 eV/Å. Atoms tagged 0 stayed where the potentials put them, and those tagged 2 moved as one body. The undoped stacks' and crystalline oxides' values were calculated beforehand in the DFT code, with the same PAW files. A threshold shift is the vacuum step of a blank, which is the same stack with a layer of HfO₂, less this stack's.", "check_against_measurements": "This method missed its check: for six elements, differences between mean shifts were 0.32 V off, where 0.25 was allowed and predicting no change gives 0.44. That supports a large change's direction, and not its size. The other quantities are unchecked. No measured shift was compared for Ag. No measured shift was compared for Ge.", "limits": "There is no silicon channel, gate metal or fixed charge, and the layer was put at the interface by hand. The potentials have no explicit long-range electrostatics. PET-MAD's energies favour large dipoles more than r²SCAN's do, so it probably exaggerates differences between layers. The slab's free faces can set its gap. The melt's height is fixed by an assumed volume for each oxide, which the added thickness mostly repeats.", "note": "This is one small glass. Its step scatters from glass to glass by 0.6 to 1.2 V, depending on the layer, so only the mean of many is a prediction. A state's shares are as the DFT code divides it among the atoms, and another division would give other shares.", "zero_of_the_shifts": "The blank only adds HfO₂ to HfO₂, which should shift nothing, yet its vacuum step lies 0.26 ± 0.05 V from that of the stack with no layer, for an unknown cause. So the zero of these shifts is unsure by about that much, and those from the blank were mostly more negative than the measured ones.", "threshold_shift_of_all_cells_V": {"mean": -0.768, "standard_error": 0.079, "cells": 123, "mean_from_the_stack_with_no_layer": -0.512}, "r2SCAN": {"vacuum_step_hafnia_less_silica_eV": 0.199, "slab_gap_eV": 2.399, "highest_filled_state_shares": {"O": 0.95, "Si": 0.0, "Hf": 0.05, "Ge": 0.0, "Ag": 0.0}, "lowest_empty_state_shares": {"O": 0.45, "Si": 0.07, "Hf": 0.01, "Ge": 0.0, "Ag": 0.47}, "threshold_shift_V": -1.901, "largest_force_left_eV_per_angstrom": 0.117, "dopants": {"Ag": {"effective_coordination_number": 3.95, "oxygen_bond_angstrom": 2.483, "share_of_its_oxygens_on_Si": 0.81, "share_of_its_oxygens_on_Hf": 0.25}, "Ge": {"effective_coordination_number": 4.18, "oxygen_bond_angstrom": 1.78, "share_of_its_oxygens_on_Si": 0.0, "share_of_its_oxygens_on_Hf": 0.94}}, "Si_O_Si_bridges": 45, "oxygens_on_one_Si": 6, "O_O_bonds": 0}, "structure_from_the_learned_potentials": {"cell_angstrom": [10.5, 10.5, 29.0], "elements": "O O O O O Si Si Si Si O Si Si O O O O O O O O Si Si O O Si Si O O O O Si O O Si Si O O Si O O Si Si Si Si O Si O O O O O O Si Si O O O Si O O O O O Si O O O O O Si O O Hf O Hf Hf Hf Hf O O O O O O O O O O O Hf O O O O O O O O O O O O O O Hf Hf Hf O O O O O Hf Hf Hf O O O O O Hf Hf Hf Hf Hf Hf O Hf O Hf Hf O O O O O Hf Hf O O Hf O O O O O O Ge O Ag O O Ag Ge Ag Ge O O Ag O Ge O", "tags": "011010011110010011100101011000111100001111111011100001110000000000111001221111211121211221222121121212211212212121211212122122221122111121222112111111111111111111", "positions_angstrom": [[1.5, 6.109, 8.727], [9.347, 0.522, 9.886], [10.134, 9.72, 12.015], [9.453, 1.032, 5.4], [10.285, 7.01, 12.709], [4.208, 8.184, 6.405], [9.647, 2.476, 6.195], [10.074, 5.663, 13.65], [0.351, 8.267, 11.784], [5.349, 0.916, 11.542], [7.794, 5.148, 9.509], [3.072, 6.487, 8.593], [7.533, 4.379, 8.096], [10.459, 5.877, 15.179], [8.498, 3.562, 5.781], [2.8, 2.696, 7.719], [2.154, 1.335, 9.996], [1.498, 3.756, 10.769], [5.636, 7.846, 11.652], [9.347, 2.106, 7.758], [7.524, 4.675, 6.51], [0.796, 3.133, 12.171], [7.769, 8.031, 7.839], [4.16, 2.884, 10.42], [6.704, 9.218, 7.868], [10.499, 6.706, 9.052], [1.318, 1.858, 17.763], [3.265, 4.152, 5.635], [8.193, 6.123, 6.125], [9.105, 8.671, 5.599], [2.671, 2.603, 10.927], [7.95, 0.64, 12.154], [6.733, 2.18, 9.678], [6.572, 1.354, 12.594], [9.963, 10.041, 5.911], [0.976, 9.902, 5.392], [5.645, 8.907, 6.683], [2.952, 1.328, 8.584], [0.236, 10.279, 16.06], [2.233, 2.311, 12.488], [5.745, 7.062, 13.098], [5.559, 7.43, 10.088], [9.412, 0.599, 11.495], [7.343, 4.45, 12.461], [6.62, 6.28, 9.683], [2.338, 2.895, 6.162], [0.509, 4.427, 13.068], [3.972, 6.838, 9.949], [7.831, 4.392, 10.935], [3.351, 7.867, 7.758], [0.69, 3.065, 6.03], [9.98, 10.101, 7.533], [4.397, 5.188, 6.273], [5.328, 1.693, 10.021], [5.848, 8.794, 9.242], [6.17, 5.529, 12.718], [5.934, 4.643, 6.07], [2.359, 10.478, 6.007], [3.961, 5.355, 7.841], [3.424, 9.337, 5.585], [2.252, 0.192, 7.639], [2.692, 1.472, 5.412], [4.458, 0.77, 8.847], [8.807, 7.499, 6.732], [10.143, 7.243, 7.595], [4.354, 6.725, 5.658], [0.087, 7.851, 10.196], [9.34, 5.68, 9.459], [6.834, 2.962, 12.844], [9.003, 0.622, 8.315], [7.481, 0.161, 7.885], [1.954, 8.42, 11.894], [3.949, 4.996, 23.179], [5.099, 3.245, 23.604], [10.153, 6.433, 17.18], [7.894, 4.961, 19.365], [2.647, 5.212, 19.417], [2.545, 8.397, 19.364], [10.349, 3.255, 23.608], [6.753, 1.176, 18.005], [6.836, 6.772, 19.971], [9.289, 3.313, 19.76], [2.657, 3.253, 23.555], [6.215, 5.234, 17.963], [5.419, 4.996, 21.79], [9.2, 10.115, 18.734], [4.367, 1.117, 18.995], [5.418, 8.498, 21.788], [10.345, 10.254, 23.603], [6.407, 1.166, 15.964], [7.903, 10.252, 23.554], [7.945, 8.502, 21.596], [5.42, 1.5, 21.785], [8.066, 10.402, 15.971], [2.654, 10.25, 23.551], [0.785, 8.054, 17.748], [5.934, 3.09, 16.203], [2.698, 1.505, 21.596], [4.582, 8.95, 19.155], [2.696, 8.504, 21.591], [2.258, 8.329, 15.357], [5.096, 10.249, 23.6], [5.094, 6.747, 23.603], [1.583, 10.164, 20.014], [7.062, 8.489, 15.947], [1.284, 10.255, 22.078], [7.992, 1.685, 19.488], [7.947, 5.001, 21.598], [10.345, 6.751, 23.604], [5.384, 10.148, 16.645], [7.902, 6.755, 23.554], [4.254, 6.998, 13.733], [6.537, 3.249, 22.078], [2.471, 1.317, 19.266], [1.287, 3.255, 22.08], [6.81, 10.298, 19.992], [9.184, 6.762, 19.068], [7.949, 1.504, 21.597], [8.63, 7.481, 16.34], [7.906, 3.252, 23.555], [5.31, 7.12, 18.545], [3.946, 8.498, 23.176], [9.197, 8.502, 23.182], [0.161, 3.35, 18.287], [6.533, 6.748, 22.079], [9.2, 5.001, 23.182], [2.652, 6.754, 23.547], [3.952, 1.498, 23.179], [6.882, 8.572, 18.085], [3.637, 6.882, 15.726], [6.535, 10.25, 22.078], [0.168, 8.504, 21.792], [4.084, 6.54, 19.991], [6.794, 3.256, 19.903], [1.123, 5.078, 17.902], [3.999, 4.948, 15.889], [9.2, 1.504, 23.183], [8.243, 8.449, 19.525], [0.17, 1.507, 21.792], [2.698, 4.998, 21.594], [1.282, 6.752, 22.075], [1.452, 6.797, 20.004], [5.412, 7.377, 16.393], [0.168, 5.003, 21.79], [9.024, 4.685, 17.597], [9.158, 1.945, 17.539], [2.627, 9.915, 17.787], [5.528, 10.372, 18.565], [8.554, 4.99, 13.469], [3.759, 9.777, 12.257], [6.101, 0.798, 14.026], [3.259, 6.928, 17.776], [7.767, 4.556, 15.712], [4.948, 4.195, 17.153], [2.726, 6.199, 12.183], [9.438, 0.27, 17.095], [3.853, 3.869, 18.443], [6.752, 7.862, 14.054], [2.378, 9.235, 9.758], [10.153, 2.004, 11.985], [1.531, 9.234, 16.639], [1.591, 3.288, 19.902]]}, "structure_after_r2SCAN": {"cell_angstrom": [10.5, 10.5, 29.0], "elements": "O O O O O Si Si Si Si O Si Si O O O O O O O O Si Si O O Si Si O O O O Si O O Si Si O O Si O O Si Si Si Si O Si O O O O O O Si Si O O O Si O O O O O Si O O O O O Si O O Hf O Hf Hf Hf Hf O O O O O O O O O O O Hf O O O O O O O O O O O O O O Hf Hf Hf O O O O O Hf Hf Hf O O O O O Hf Hf Hf Hf Hf Hf O Hf O Hf Hf O O O O O Hf Hf O O Hf O O O O O O Ge O Ag O O Ag Ge Ag Ge O O Ag O Ge O", "tags": "011010011110010011100101011000111100001111111011100001110000000000111001221111211121211221222121121212211212212121211212122122221122111121222112111111111111111111", "positions_angstrom": [[1.5, 6.109, 8.727], [9.322, 0.492, 9.882], [10.092, 9.657, 12.008], [9.453, 1.032, 5.4], [10.19, 6.929, 12.655], [4.208, 8.184, 6.405], [9.647, 2.476, 6.195], [9.93, 5.594, 13.608], [0.296, 8.199, 11.782], [5.316, 0.842, 11.45], [7.788, 5.128, 9.51], [3.072, 6.487, 8.593], [7.533, 4.379, 8.096], [10.309, 5.807, 15.127], [8.498, 3.562, 5.781], [2.8, 2.696, 7.719], [2.137, 1.305, 9.984], [1.434, 3.702, 10.772], [5.595, 7.792, 11.622], [9.347, 2.106, 7.758], [7.524, 4.675, 6.51], [0.728, 3.068, 12.171], [7.769, 8.031, 7.839], [4.111, 2.864, 10.436], [6.704, 9.218, 7.868], [10.487, 6.685, 9.048], [0.884, 1.562, 17.619], [3.265, 4.152, 5.635], [8.193, 6.123, 6.125], [9.105, 8.671, 5.599], [2.624, 2.565, 10.939], [7.895, 0.534, 12.132], [6.692, 2.218, 9.648], [6.502, 1.24, 12.542], [9.963, 10.041, 5.911], [0.976, 9.902, 5.392], [5.645, 8.907, 6.683], [2.952, 1.328, 8.584], [-0.104, 10.037, 15.876], [2.171, 2.266, 12.492], [5.583, 6.895, 13.007], [5.553, 7.411, 10.061], [9.364, 0.528, 11.497], [7.242, 4.35, 12.41], [6.627, 6.276, 9.655], [2.338, 2.895, 6.162], [0.377, 4.354, 13.043], [3.971, 6.824, 9.931], [7.807, 4.344, 10.91], [3.351, 7.867, 7.758], [0.69, 3.065, 6.03], [9.98, 10.101, 7.533], [4.397, 5.188, 6.273], [5.303, 1.695, 10.006], [5.846, 8.783, 9.232], [5.996, 5.365, 12.592], [5.934, 4.643, 6.07], [2.359, 10.478, 6.007], [3.961, 5.355, 7.841], [3.424, 9.337, 5.585], [2.252, 0.192, 7.639], [2.692, 1.472, 5.412], [4.458, 0.77, 8.847], [8.807, 7.499, 6.732], [10.143, 7.243, 7.595], [4.354, 6.725, 5.658], [0.039, 7.828, 10.182], [9.345, 5.638, 9.442], [6.788, 2.844, 12.799], [9.003, 0.622, 8.315], [7.481, 0.161, 7.885], [1.902, 8.325, 11.885], [3.56, 4.739, 23.009], [4.71, 2.988, 23.434], [9.846, 6.214, 17.131], [7.518, 4.721, 19.211], [2.285, 4.944, 19.265], [2.179, 8.149, 19.194], [9.96, 2.998, 23.438], [6.361, 0.98, 17.882], [6.461, 6.512, 19.797], [8.917, 3.067, 19.612], [2.268, 2.995, 23.385], [5.838, 4.999, 17.758], [5.03, 4.739, 21.62], [8.854, 9.869, 18.576], [3.981, 0.88, 18.872], [5.029, 8.241, 21.617], [9.956, 9.996, 23.433], [6.089, 0.953, 15.873], [7.514, 9.995, 23.383], [7.556, 8.245, 21.426], [5.031, 1.242, 21.615], [7.746, 10.172, 15.872], [2.265, 9.992, 23.38], [0.478, 7.856, 17.581], [5.573, 2.87, 16.021], [2.309, 1.247, 21.425], [4.22, 8.707, 18.989], [2.307, 8.246, 21.421], [1.988, 8.176, 15.156], [4.707, 9.991, 23.43], [4.705, 6.489, 23.432], [1.206, 9.905, 19.845], [6.784, 8.274, 15.864], [0.895, 9.997, 21.907], [7.612, 1.463, 19.341], [7.558, 4.743, 21.428], [9.956, 6.494, 23.434], [5.045, 9.933, 16.49], [7.513, 6.498, 23.383], [4.065, 6.86, 13.568], [6.148, 2.991, 21.908], [2.081, 1.06, 19.11], [0.898, 2.998, 21.909], [6.429, 10.04, 19.819], [8.84, 6.532, 18.973], [7.56, 1.247, 21.427], [8.304, 7.212, 16.27], [7.517, 2.995, 23.385], [4.957, 6.888, 18.373], [3.558, 8.24, 23.006], [8.808, 8.244, 23.011], [-0.217, 3.1, 18.136], [6.144, 6.491, 21.909], [8.811, 4.744, 23.012], [2.264, 6.496, 23.376], [3.563, 1.241, 23.009], [6.535, 8.313, 17.945], [3.326, 6.686, 15.563], [6.146, 9.992, 21.908], [-0.221, 8.246, 21.621], [3.7, 6.307, 19.8], [6.415, 3.026, 19.724], [0.775, 4.811, 17.752], [3.656, 4.739, 15.656], [8.812, 1.246, 23.012], [7.88, 8.218, 19.386], [-0.219, 1.25, 21.622], [2.309, 4.741, 21.423], [0.893, 6.495, 21.905], [1.084, 6.539, 19.811], [5.086, 7.184, 16.221], [-0.221, 4.745, 21.619], [8.666, 4.467, 17.458], [8.766, 1.726, 17.364], [2.296, 9.699, 17.623], [5.136, 10.152, 18.416], [8.41, 4.946, 13.418], [3.771, 9.62, 12.361], [5.92, 0.618, 13.897], [2.918, 6.692, 17.566], [7.348, 4.463, 15.596], [4.567, 3.973, 16.945], [2.55, 6.04, 12.072], [9.142, 0.058, 16.96], [3.463, 3.636, 18.223], [6.604, 7.632, 13.973], [2.37, 9.214, 9.818], [10.101, 1.927, 11.98], [1.22, 9.029, 16.454], [1.212, 3.027, 19.73]]}, "run_times": ["melt and quench of 2 cells with the learned potential PET-MAD, 64 runs (162 atoms): 2,078 to 6,622 s each on 4 vCPUs (AMD EPYC, Intel Xeon).", "r²SCAN relaxation, 127 runs (162 atoms): 109 to 910 s each on 16 vCPUs (AMD EPYC, Intel Xeon).", "HSE06 single point, 3 runs (162 atoms): 580 to 706 s each on 16 vCPUs (AMD EPYC)."]}